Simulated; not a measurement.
{"formula": "SrRhCuGe2", "space_group": "I-4m2", "property": "optical response and colour of a metal", "method": {"name": "r²SCAN", "program": "dft", "known_error": "In our tests on 21 metals, its reflectance near 633 nm missed the measured one by 4 percentage points in the median, but by 19 to 28 in copper, TiN and AuAl₂, and in an earlier test by 38 in VN."}, "notes": ["The spectrum is that of independent particles, without local fields or spin–orbit coupling. The free electrons' damping isn't calculated, but taken as 0.1 eV. The transitions between bands are smeared by 0.1 eV, and their lifetimes, which would smooth peaks and dips, are left out.", "A reflectance is a flat surface's at normal incidence, and the colour is that of its mirror reflection in daylight. They and ε are means over polarisations. The film is free-standing and has that mean ε, and the sunlight is AM1.5G. The sphere is far smaller than the wavelength, and a value for a range is a mean over photon energy. The dip is the lowest clear local minimum from 390 to 750 nm, and its place is only rough.", "r²SCAN puts the filled d bands of Cu too high, so any transitions from them begin too low, in a true metal by some tenths of an eV.", "The lowest plasmon is taken as the first energy at which ε₁ rises through zero with an ε₂ under 2, or under 5 if that zero is sharp. The strongest peak of energy loss can lie far higher. Over 8 eV ε₁ often grazes zero, so the plasmon can be many eV wide, and another zero could have counted. Its energy hasn't been tested against measurement."], "values": {"unscreened_plasma_energy_of_free_electrons_eV": 5.07, "least_unscreened_plasma_energy_over_polarisations_eV": 4.96, "polarisation_of_plasmon_and_onset": "none, as they are those of the mean ε", "lowest_plasmon_eV": 14.2, "interband_onset_eV": null, "reflectance_percent": {"450 nm": 44, "550 nm": 30, "633 nm": 41, "650 nm": 48}, "permittivity_at_633_nm": {"ε1": -1.6, "ε2": 5.6}, "dip_in_reflectance": {"wavelength_nm": 560, "reflectance_percent": 30}, "interband_ε2": {"0.5 eV": 57, "0.75 eV": 36, "1 eV": 16, "1.25 eV": 10, "1.5 eV": 9.4, "2 eV": 5.4, "3 eV": 11, "5 eV": 6.9}, "plasmonic_quality_−ε1/ε2_at_633_nm": 0.28, "colour_CIELAB": {"L*": 64, "a*": 10, "b*": -12, "C*": 16}, "sunlight_absorbed_by_an_opaque_piece_percent": 42, "daylight_through_a_10_nm_film_percent": 50, "width_of_hyperbolic_range_eV": 0.0, "absorption_of_a_small_sphere_in_water_um2_per_um3": {"400 to 700 nm": 22, "700 to 1350 nm": 9.0}, "mean_interband_ε2_from_800_to_2500_nm": 23}, "structure": {"cell": {"a": 4.233, "c": 10.561}, "sites": [["Sr", "2a", 0, 0, 0], ["Rh", "2c", 0, 0.5, 0.25], ["Cu", "2d", 0, 0.5, 0.75], ["Ge", "4e", 0, 0, 0.3684]], "relaxed_in": "r²SCAN", "starting_structure": "a calculated one from the Alexandria database"}, "ground_state": {"method": "r²SCAN", "program": "dft", "energy_above_hull_meV_per_atom": 84, "magnetic_order": "none"}, "notes_on_the_results": {"notes": ["The free electrons' plasma energy is 5.07 eV (5.1 across c and 5.0 along c). The mean ε₁ first rises through zero at 2.03 eV, but with an ε₂ of 5.8 that is too damped to count as a plasmon. The lowest zero that is sharp, or has little loss, is the plasmon at 14.20 eV.", "Up to 8 eV, the mean ε₂ of the transitions between bands has local peaks of 13 at 2.7 eV and 7.4 at 4.8 eV. It is already over 1 at 0.3 eV, the lowest energy that is looked at, so no onset is given. A clear window, in which it stays under 1 just above the plasmon, is looked for only where the plasmon lies under 5 eV.", "At 633 nm, depending on the polarisation, it reflects 43% across c and 36% along c, a contrast of 7 points.", "Between 0.5 and 5 eV, a small sphere of it in water absorbs with its most prominent peak at 1.93 eV, where its cross-section for each volume is 35 μm² per μm³ and ε is −3.0 + 5.3i for the polarisation that absorbs most. By 5 eV that cross-section has risen further, to 58. The sphere's plasmon needs ε₁ near −3.5 and a small ε₂.", "From 5.27 eV to 6.48 eV, ε₁ is negative for one polarisation and positive for another, and that is the widest of several such stretches. But to count as hyperbolic it has to be larger in size than ε₂ in both, and no such range is 0.05 eV wide. Within that stretch it comes nearest at 5.84 eV, where ε is 1.1 + 6.1i across c and −0.59 + 6.2i along c."]}, "run_times": {"this_property": ["r²SCAN single point with independent-particle optics (5 atoms, 600 k-points, 78 bands, k·p interpolation between the k-points): 48 s on 4 vCPUs (AMD EPYC)."]}}